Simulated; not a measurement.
{"formula": "SrGa2SnO6", "space_group": "R-3", "property": "Mössbauer parameters", "of": {"nucleus": "119Sn"}, "method": {"name": "r²SCAN", "program": "dft", "known_error": "In our tests its isomer shifts missed 27 measured ones by 0.12 mm/s on average, and its splittings were typically a quarter off, and too large for tin(II)."}, "notes": ["The parameters are for atoms at rest. Velocities are for the γ ray of 23.87 keV. The splitting has the sign of eQVzz, for the excited level's tabulated quadrupole moment Q of −132 mb (Stone, IAEA, INDC(NDS)-0833, 2021).", "The isomer shift is against CaSnO₃ or SnO₂, from the density at the nucleus by a straight line that is fitted to the measured shifts of 27 sites. How well it ranks similar crystals hasn't been tested.", "Spin–orbit coupling is left out, which can move the gradients at and beside Sn. In our tests it moved some heavy elements' by next to nothing, and Bi's in Bi₂Se₃ by over half.", "The remaining notes are on the crystal's structure and ground state.", "The gap in r²SCAN is typically 20 to 30% too narrow, by our tests."], "structure": {"cell": {"a": 5.214, "c": 17.738}, "sites": [["Sr", "3a", 0, 0, 0], ["Ga", "6c", 0, 0, 0.1785], ["Sn", "3b", 0, 0, 0.5], ["O", "18f", 0.0044, 0.3236, 0.8925]], "relaxed_in": "r²SCAN", "starting_structure": "a calculated one from the Open Quantum Materials Database"}, "values": {"sites": {"Sn": {"isomer_shift_mm_per_s": 0.22, "quadrupole_splitting_mm_per_s": -0.61, "Vzz_1e21_V_per_m2": 7.35, "asymmetry": 0, "Vzz_axis": "along c"}}}, "ground_state": {"method": "r²SCAN", "program": "dft", "energy_above_hull_meV_per_atom": 40, "magnetic_order": "none"}, "notes_on_the_results": {"notes": ["By Löwdin's projections, Sn's valence shell holds 0.80 s and 1.44 p electrons, of which the p orbital along the axis of Vzz holds 0.47 electrons, and the two across it 0.48 each on average. These counts move charge from anions to cations, so they compare only between sites with like neighbours, and to about 0.03 electron. In our tests an imbalance of under 0.2 electron followed the gradient poorly. In a few test crystals an s electron was worth about +3.6 mm/s of shift, and a p electron −0.4."]}, "run_times": {"this_property": ["r²SCAN single point with electric field gradients (10 atoms, 245 k-points): 9 s on 4 vCPUs (AMD EPYC).", "r²SCAN single point (10 atoms, 245 k-points): 11 s on 4 vCPUs (AMD EPYC).", "Together these used 80 vCPU-seconds."]}}